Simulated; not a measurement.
{"formula": "Li6Fe2O7", "space_group": "P-1", "property": "Bader charges", "method": {"name": "r²SCAN+U (U = 2.5 eV on Fe), with Bader's analysis of the density", "program": "our DFT code", "known_error": "In our tests on over 100 crystals, our DFT code's and VASP's mean charges of an element differed by 0.01 e in the median, and by about 0.3 e at most, in perchlorates, where our DFT code's match a calculation with all the electrons."}, "notes": ["Sites are numbered by element in the order of the structure's list, and are given only where an element's atoms differ by 0.05 e or more.", "A Bader charge is not an oxidation state: in a salt it's usually smaller, and in an alloy it also counts how the atoms share the space.", "Our own script averages the atoms' charges, and gives any maximum of the density on a bond between two like atoms of a non-metal or metalloid to those atoms.", "The remaining notes are on the crystal's structure and ground state.", "In our tests on oxides, the gap in r²SCAN with a U missed measured ones by 0.5 eV on average, and was about as often too wide as too narrow.", "r²SCAN+U can choose the wrong magnetic order, or give one to a crystal that really has none."], "structure": {"cell": {"a": 4.966, "b": 5.169, "c": 5.598, "alpha": 89.23, "beta": 71.77, "gamma": 83.86}, "sites": [["Li", "2i", 0.2734, 0.568, 0.4349], ["Li", "2i", 0.2726, 0.1275, 0.1618], ["Li", "2i", 0.3105, 0.1272, 0.6963], ["Fe", "2i", 0.2346, 0.659, 0.9411], ["O", "1a", 0, 0, 0], ["O", "2i", 0.011, 0.503, 0.7737], ["O", "2i", 0.4771, 0.7564, 0.6451], ["O", "2i", 0.453, 0.7424, 0.1264]], "relaxed_in": "r²SCAN+U (U = 2.5 eV on Fe)", "starting_structure": "a calculated one from the Open Quantum Materials Database"}, "values": {"mean_charges_e": {"Li": 0.89, "Fe": 1.91, "O": -1.31}, "charges_of_unlike_sites_e": {"O1": -1.38, "O2": -1.26, "O3": -1.34, "O4": -1.3}, "mean_basin_volumes_Å3": {"Li": 3.0, "Fe": 7.0, "O": 14.7}}, "ground_state": {"method": "r²SCAN+U", "program": "our DFT code", "energy_above_hull_meV_per_atom": 0, "magnetic_order": "antiferromagnetic"}, "run_times": {"this_property": ["Our DFT code, r²SCAN+U single point with Bader charges (30 atoms, 168 k-points, spin-polarised): 46 s on 16 vCPUs (Intel Xeon)."]}}